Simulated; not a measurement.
{"formula": "KHF2", "space_group": "I4/mcm", "property": "surface energy and band edges", "of": {"face": "(1 0 0)", "termination": "F, with KH at 0.80 Å beneath it as cut"}, "method": {"name": "r²SCAN on a slab, with HSE06 for the band edges that are marked so", "program": "dft", "known_error": "In our tests on ten faces, ionisation energies were on average 0.4 eV off in HSE06 and 0.8 in r²SCAN, and up to 1.1 and 1.7 too low (MgO), and seven faces' affinities 0.3 and 0.4 eV off on average, and up to 0.9 and 1.2; the surface energy is untested."}, "notes": ["The cut breaks 21.2 K–F (2.74 Å) bonds per nm², for the two new faces together.", "The slab is bare and stoichiometric. A learned potential (PET-OMat) chose its cut and starting positions, from which r²SCAN relaxed it, with its middle held. A reconstruction may have been missed.", "The remaining notes are on the crystal's structure and ground state.", "The gap of a halide in r²SCAN is typically 25 to 35% too narrow, by our tests."], "caution": "Some of these results are doubtful; see the notes after them.", "values": {"surface_energy_J_per_m2": 0.28, "ionisation_energy_eV": 8.71, "electron_affinity_eV": 0.71, "ionisation_energy_hse06_eV": 9.83, "electron_affinity_hse06_eV": 0.43, "gap_at_face_eV": 7.99, "tensile_surface_stress_averaged_over_directions_N_per_m": -0.1, "outer_atoms_move_out_from_slab_middle_A": {"F": -0.1}}, "structure": {"cell": {"a": 5.615, "c": 6.731}, "sites": [["K", "4a", 0, 0, 0.25], ["H", "4d", 0, 0.5, 0], ["F", "8h", 0.1434, 0.6434, 0]], "relaxed_in": "r²SCAN", "starting_structure": "a measured one from the Crystallography Open Database", "slab": {"atoms": 48, "thickness_A": 16.8, "surface_cell": {"a": 5.61, "b": 6.73, "gamma": 90.0}}}, "ground_state": {"method": "r²SCAN", "program": "dft", "energy_above_hull_meV_per_atom": 0, "magnetic_order": "none"}, "notes_on_the_results": {"notes": ["The gap is wider than any in our tests, so the band edges may be off by more than in those.", "Another cut of this face gives 0.36 J/m²."]}, "run_times": {"this_property": ["The learned potential PET-OMat, first guess at the structure, which DFT may not use (8 atoms): 7 s on 4 vCPUs (AMD EPYC).", "The learned potential PET-OMat, screening and relaxations of candidate slabs, 3 runs (at most 128 atoms): from 64 s (1 face) to 6.5 min (13 faces) on 16 vCPUs, summing to 8.7 min.", "r²SCAN relaxation in a fixed cell, 8 runs (cell with vacuum): from 7 s (32 atoms, 12 k-points, 5 steps) to 65 s (80 atoms, 6 k-points, 4 steps) on 16 vCPUs, summing to 3.4 min.", "r²SCAN single point, 11 runs: from 6 s (8 atoms, 120 k-points) to 50 s (48 atoms, 6 k-points, cell with vacuum) on 4 vCPUs (Intel Xeon), summing to 5.0 min.", "r²SCAN single point, 4 runs (12 k-points, cell with vacuum): from 14 s (48 atoms) to 29 s (80 atoms) on 16 vCPUs, summing to 84 s.", "r²SCAN single point with band energies, 4 runs (12 k-points, cell with vacuum): from 24 s (48 atoms, bands at 22 k-points) to 88 s (80 atoms, bands at 22 k-points) on 16 vCPUs (Intel Xeon), summing to 3.4 min.", "r²SCAN single point with band energies (8 atoms, 75 k-points, bands at 1 k-point): 5 s on 4 vCPUs (Intel Xeon).", "HSE06 single point with band energies (8 atoms, 75 k-points, bands at 1 k-point): 5 s on 16 vCPUs (AMD EPYC).", "HSE06 single point with band energies (8 atoms, 75 k-points, bands at 2 k-points): 10 s on 16 vCPUs (AMD EPYC).", "HSE06 single point, 4 runs (6 k-points, cell with vacuum): from 32 s (32 atoms) to 92 s (48 atoms) on 16 vCPUs (Intel Xeon), summing to 3.6 min.", "Together these used 5.8 vCPU-hours.", "These runs were for 4 cuts of its faces together."]}}